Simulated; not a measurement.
{"formula": "TiSnO3", "space_group": "P4mm", "property": "large polarons", "method": {"name": "r²SCAN, by Fröhlich's model and Feynman's solution of it, from the band masses, the Born charges and the vibrations at Γ", "program": "dft", "known_error": "In our tests on six simple semiconductors and halides, the electrons' coupling lay within 20% of the value that follows from measurements in five (listed by Devreese, arXiv:cond-mat/0004497) and was half of it in CuCl (whose measured phonon we took from memory), and holes, edges of d or f bands and compounds of Pb, Bi or Po weren't tested."}, "notes": ["Spin–orbit coupling is left out. Where an edge is made of the levels of Sn, other than s levels, it can change that carrier's mass severalfold, and the other values change with the mass.", "Masses are in electron masses, at the polar phonons' energy from each band edge, and α is the Fröhlich coupling. The model leaves out short-range forces, which can trap a carrier whatever its α.", "The remaining notes are on the crystal's structure and ground state.", "The gap in r²SCAN is typically 20 to 30% too narrow, by our tests."], "caution": "Some of these results are doubtful; see the notes after them.", "structure": {"cell": {"a": 3.805, "c": 4.579}, "sites": [["Ti", "1a", 0, 0, 0], ["Sn", "1b", 0.5, 0.5, 0.4241], ["O", "1a", 0, 0, 0.6272], ["O", "2c", 0.5, 0, 0.1272]], "relaxed_in": "r²SCAN", "starting_structure": "a calculated one from the Alexandria database"}, "values": {"electron_frohlich_coupling": 3.11, "electron_polaron_binding_meV": 172, "electron_polaron_mass_m_e": 3.9, "hole_frohlich_coupling": 1.85, "hole_polaron_binding_meV": 100, "hole_polaron_mass_m_e": 0.83, "mean_longitudinal_polar_phonon_meV": 53}, "ground_state": {"method": "r²SCAN", "program": "dft", "energy_above_hull_meV_per_atom": 94, "magnetic_order": "none"}, "notes_on_the_results": {"notes": ["ε∞ is 6.12 and ε₀ is 57.7, and 1/ε∞ − 1/ε₀, as a mean over directions, is 0.142. The longitudinal polar modes that screen most lie between 16 and 107 meV. One mean stands for them only roughly.", "Electrons, at Γ: the conductivity mass is 1.3, and α uses ⟨√m⟩² = 1.8. Summed over the polar modes, α is 3.11, and with a mean phonon of 53 meV the length √(ħ/2mω) is 6.2 Å. The polaron is bound by 172 meV, and its mass is 3.9. With the band's anisotropy, the coupling adds to the polaron's mass, to first order, as α = 4.53 would in a round band. By direction and band, the masses run from about 0.80 to 160 or more, so one mass stands for them only roughly. Many carriers would lie further from the edge than the band was followed, so the conductivity mass and the polaron's mass are rough. At 0.69 Å⁻¹ from this edge the band is still within 0.01 eV of it, so these carriers' values are rough.", "Holes, at X: the conductivity mass is 0.56, and α uses ⟨√m⟩² = 0.60. Summed over the polar modes, α is 1.85, and with a mean phonon of 53 meV the length √(ħ/2mω) is 11.0 Å. The polaron is bound by 99.9 meV, and its mass is 0.83. With the band's anisotropy, the coupling adds to the polaron's mass, to first order, as α = 2.10 would in a round band. By direction and band, the masses run from about 0.30 to 1.2 or more, so one mass stands for them only roughly.", "Each band within 0.12 eV of an edge is calculated out to 0.4 Å⁻¹ from it, and interpolated smoothly between the calculated directions. The conductivity mass is from the carriers' mean squared speed in those bands, by Boltzmann's weights. Their kT is set to two fifths of the phonons' energy, so that a parabolic band's current would be carried at that energy.", "For the coupling and the range of masses, a band is taken as a parabola in each direction, which understates α and the polaron's mass where it flattens further out. Where it doesn't reach the phonons' energy, the parabola is fitted where it comes nearest to that, and is rough. In the coupling, a split-off band counts by its Boltzmann factor at 300 K, or is left out if it's over 0.04 eV away and flat in some direction. A polaron's mass is the conductivity mass times the factor that Feynman's whole solution gives for the ellipsoid that best fits its band.", "With so narrow a calculated gap, ε∞ and a light band's mass can be far off, and the polarons' values with them.", "The remaining notes are on the crystal's structure and ground state.", "Another structure of this formula, one from the Materials Project in space group R-3, lies 83 meV per atom below the crystal."]}, "run_times": {"this_property": ["r²SCAN DFPT Γ-point phonons, permittivity and Born charges with their ground state (5 atoms, 200 k-points, further k-points of its own for the field's response): 27 s on 4 vCPUs (Intel Xeon).", "r²SCAN DFPT Γ-point phonons with their ground state (5 atoms, 864 k-points): 17 s on 16 vCPUs (Intel Xeon).", "r²SCAN single point with band energies, 2 runs (5 atoms, 150 k-points): 5 s (bands at 49 k-points) and 6 s (bands at 56 k-points) on 4 vCPUs (Intel Xeon).", "r²SCAN single point with band energies (5 atoms, 150 k-points, bands at 169 k-points): 8 s on 4 vCPUs (Intel Xeon).", "Together these used 7.6 vCPU-minutes."]}}